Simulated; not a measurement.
{"formula": "Ba2BiFeS5", "space_group": "Pnma", "property": "magnetic ground state among collinear orders", "method": {"name": "r²SCAN+rVV10", "program": "dft", "known_error": "On insulators without a U in our tests, it told rightly whether a magnet has a net moment or is an antiferromagnet in 124 of 135, missed measured ordered moments by 0.4 μB on average, and gave an order to 9 of 22 that really have none. Its competing phases and elements may have used one too. Put on one zero, their energies agreed within 0.13 meV per atom in nine of ten, but about one magnetic run in fifty ended in another state."}, "notes": ["The moments are spins alone, and a site's is that within a sphere whose radius is about 0.4 of its atom's shortest bond.", "A label such as S1 counts that element's sites, in the structure's order.", "The values with spin–orbit coupling rest on a further run, with no atom moved and the spins started along c. All the others leave it out.", "Without a U, the gap in r²SCAN+rVV10 of a compound with moments on an open d shell can be several times too narrow."], "caution": "Some of these results are doubtful; see the notes after them.", "structure": {"cell": {"a": 12.099, "b": 8.896, "c": 8.831}, "sites": [["Ba", "8d", 0.1773, 0.0098, 0.1138], ["Bi", "4c", 0.4855, 0.25, 0.9625], ["Fe", "4c", 0.4048, 0.25, 0.3265], ["S", "4c", 0.0043, 0.25, 0.9651], ["S", "4c", 0.2243, 0.25, 0.3819], ["S", "4c", 0.2857, 0.25, 0.8695], ["S", "8d", 0.0549, 0.5466, 0.6809]], "relaxed_in": "r²SCAN+rVV10", "starting_structure": "a measured one from the Crystallography Open Database"}, "values": {"magnetic_order": "antiferromagnetic", "kind_of_order_is_decided_in_this_method": true, "net_moment_μB_per_formula_unit": 0.0, "site_moments_μB": {"Fe": [3.47, -3.47], "S1": [0.18, -0.18], "S2": [0.15, -0.15], "S4": [0.13, -0.13]}, "with_spin_orbit": {"sizes_of_spin_moments_μB": {"Fe": 3.46, "S": {"from": 0.01, "to": 0.18}}}, "without_it_on_the_same_k_points": {"sizes_of_spin_moments_μB": {"Fe": 3.47, "S": {"from": 0.0, "to": 0.18}}}, "list_of_orders": [{"order": "the ground state's order (spins opposed in all of the Fe–Fe pairs at 5.87 Å and half at 6.20 Å)", "energy_meV_per_magnetic_atom": -16.5}, {"order": "spins opposed in half of the Fe–Fe pairs at 5.87 Å and half at 6.20 Å", "energy_meV_per_magnetic_atom": -14.9}, {"order": "spins opposed in all of the Fe–Fe pairs at 5.87 Å and none at 6.20 Å", "energy_meV_per_magnetic_atom": -10.1}, {"order": "spins opposed in half of the Fe–Fe pairs at 5.87 Å and none at 6.20 Å", "energy_meV_per_magnetic_atom": -9.7}, {"order": "parallel spins", "energy_meV_per_magnetic_atom": 0}]}, "measured": ["The measured magnetic order is antiferromagnetic, at 2 K, by neutron diffraction, on a powder (Sheath et al., Inorganic Chemistry, 2024).", "The measured ordered moment of its Fe atoms is 3.78 μB, at a low temperature, by neutron diffraction, on a powder (Sheath et al., Inorganic Chemistry, 2024).", "A real order can be non-collinear, or repeat over a longer distance than any of the few arrangements that are calculated.", "An ordered moment that is measured by neutrons includes the orbital part, and in an antiferromagnet is lowered by zero-point fluctuations of the spins, while a calculated one is the spin within a sphere."], "ground_state": {"method": "r²SCAN+rVV10", "program": "dft", "energy_above_hull_meV_per_atom": 0}, "notes_on_the_results": {"notes": ["By their coarse meshes of k-points, the list's energies can be several meV off.", "Spins are opposed in all of the Fe–Fe pairs at 5.87 Å and in half at 6.20 Å.", "This is the lowest state found from ten collinear starts. The list's distances and energies, per Fe, are from rougher runs with fewer k-points, on the structure relaxed from parallel spins. With the full k-points, and relaxed only where that promised a gain, this state lies 15.7 meV per Fe below parallel spins. Relaxing this order promised next to no gain, so its structure is the one to which the parallel start relaxed. The list leaves out further states, from −9.2 up."]}}